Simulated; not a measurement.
{"formula": "AgBr", "space_group": "Fm-3m", "property": "the elastic constants, and the bulk, shear and Young's moduli", "method": {"name": "small strains, starting from the crystal as relaxed in BLYP", "program": "our DFT code", "run_in": "BLYP", "as_run": ["Our DFT code strained the relaxed crystal, in BLYP."], "in_general": "The cell is strained slightly along each independent direction, its atoms are relaxed, and the elastic constants are read from the stresses, in the ground state's own method and magnetic order. The moduli are Hill's means for a dense polycrystal at 0 K. They say how a perfect crystal gives at first, and nothing of when it yields or breaks. Our DFT code, VASP or ABINIT gives the forces and stresses, and our own scripts fit the constants to them. Outside our DFT code they also relax the atoms, and they correct VASP's stress for its cutoff."}, "notes": ["Our DFT code strained the relaxed crystal, in BLYP."], "structure": {"cell": {"a": 6.008}, "sites": [["Ag", "4a", 0, 0, 0], ["Br", "4b", 0.5, 0.5, 0.5]], "relaxed_in": "BLYP", "starting_structure": "a measured one from the Crystallography Open Database"}, "values": {"bulk_modulus_in_GPa": 31, "shear_modulus_in_GPa": 7, "Young's_modulus_in_GPa": 20}, "notes_on_the_results": {"notes": ["Elastic constants in GPa (atoms relaxed under strains of about 1%): C₁₁ = 37.9, C₁₂ = 27.9, C₄₄ = 8.9.", "A polycrystal, by Hill's mean: bulk modulus 31.2 GPa, shear modulus 7.1 GPa, Young's modulus 19.7 GPa, Poisson's ratio 0.39."]}, "run_times": {"this_calculation": ["Our DFT code, BLYP relaxation in a fixed cell for the elastic constants, 2 runs (2 atoms, 1,024 k-points, 1 step): 2 to 4 s each on 4 vCPUs (Intel Xeon)."]}}